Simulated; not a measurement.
{"formula": "NaNpI6", "space_group": "R-3", "property": "Bader charges", "method": {"name": "r²SCAN+U (U = 1 eV on Np), with Bader's analysis of the density", "program": "our DFT code", "known_error": "In our tests on over 100 crystals, our DFT code's and VASP's mean charges of an element differed by 0.01 e in the median, and by about 0.3 e at most, in perchlorates, where our DFT code's match a calculation with all the electrons."}, "notes": ["A Bader charge is not an oxidation state: in a salt it's usually smaller, and in an alloy it also counts how the atoms share the space.", "Our own script averages the atoms' charges, and gives any maximum of the density on a bond between two like atoms of a non-metal or metalloid to those atoms.", "The values leave out spin–orbit coupling.", "The remaining notes are on the crystal's structure and ground state.", "The ground state's moments on neptunium are the spins alone, without the orbital moments that spin–orbit coupling brings. The real moments on neptunium, and their order, may be quite different, or they may vanish.", "r²SCAN+U can choose the wrong magnetic order, or give one to a crystal that really has none."], "caution": "The crystal's structure or ground state is in some doubt; see the notes after the results.", "values": {"mean_charges_e": {"Na": 0.87, "Np": 1.89, "I": -0.46}, "mean_basin_volumes_Å3": {"Na": 10.7, "Np": 21.1, "I": 52.1}}, "structure": {"cell": {"a": 7.46, "c": 21.636}, "sites": [["Na", "3a", 0, 0, 0], ["Np", "3b", 0, 0, 0.5], ["I", "18f", 0.0199, 0.3309, 0.4192]], "relaxed_in": "r²SCAN+U (U = 1 eV on Np)", "starting_structure": "a calculated one from the Alexandria database"}, "ground_state": {"method": "r²SCAN+U", "program": "our DFT code", "energy_above_hull_meV_per_atom": 143, "magnetic_order": "antiferromagnetic"}, "notes_on_the_results": {"notes": ["The remaining notes are on the crystal's structure and ground state.", "In its magnetic order, a distortion strains the crystal by up to 0.2% and shifts atoms by up to 0.01 Å, which is averaged out in the structure that is given."]}, "run_times": {"this_property": ["Our DFT code, r²SCAN+U single point with Bader charges (16 atoms, 64 k-points, spin-polarised): 2.1 min on 16 vCPUs (Intel Xeon)."]}}